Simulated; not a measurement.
{"formula": "Ti4N3", "space_group": "R-3m", "property": "optical response and colour of a metal", "method": {"name": "r²SCAN", "program": "dft", "known_error": "In our tests on 21 metals, its reflectance near 633 nm missed the measured one by 4 percentage points in the median, but by 19 to 28 in copper, TiN and AuAl₂, and in an earlier test by 38 in VN."}, "notes": ["The spectrum is that of independent particles, without local fields or spin–orbit coupling. The free electrons' damping isn't calculated, but taken as 0.1 eV. The transitions between bands are smeared by 0.1 eV, and their lifetimes, which would smooth peaks and dips, are left out.", "A reflectance is a flat surface's at normal incidence, and the colour is that of its mirror reflection in daylight. They and ε are means over polarisations. The film is free-standing and has that mean ε, and the sunlight is AM1.5G. The sphere is far smaller than the wavelength, and a value for a range is a mean over photon energy.", "The lowest plasmon is taken as the first energy at which ε₁ rises through zero with an ε₂ under 2, or under 5 if that zero is sharp. The strongest peak of energy loss can lie far higher. Over 8 eV ε₁ often grazes zero, so the plasmon can be many eV wide, and another zero could have counted. Its energy hasn't been tested against measurement."], "caution": "The crystal's structure or ground state is in some doubt; see the notes after the results.", "values": {"unscreened_plasma_energy_of_free_electrons_eV": 3.6, "least_unscreened_plasma_energy_over_polarisations_eV": 3.35, "polarisation_of_plasmon_and_onset": "along c", "lowest_plasmon_eV": 11.98, "interband_onset_eV": null, "reflectance_percent": {"450 nm": 49, "550 nm": 55, "633 nm": 61, "650 nm": 62}, "permittivity_at_633_nm": {"ε1": -7.2, "ε2": 15}, "interband_ε2": {"0.5 eV": 51, "0.75 eV": 68, "1 eV": 44, "1.25 eV": 36, "1.5 eV": 34, "2 eV": 15, "3 eV": 8.7, "5 eV": 7.7}, "plasmonic_quality_−ε1/ε2_at_633_nm": 0.47, "colour_CIELAB": {"L*": 80, "a*": 1, "b*": 7, "C*": 7}, "sunlight_absorbed_by_an_opaque_piece_percent": 39, "daylight_through_a_10_nm_film_percent": 31, "width_of_hyperbolic_range_eV": 0.0, "absorption_of_a_small_sphere_in_water_um2_per_um3": {"400 to 700 nm": 22, "700 to 1350 nm": 4.4}, "mean_interband_ε2_from_800_to_2500_nm": 47}, "structure": {"cell": {"a": 2.992, "c": 28.904}, "sites": [["Ti", "6c", 0, 0, 0.1251], ["Ti", "6c", 0, 0, 0.2903], ["N", "3a", 0, 0, 0], ["N", "6c", 0, 0, 0.4183]], "relaxed_in": "r²SCAN", "starting_structure": "a calculated one, made by putting other elements into a structure from the Materials Project or the Crystallography Open Database and relaxing it with the learned potential PET-OMat"}, "ground_state": {"method": "r²SCAN", "program": "dft", "energy_above_hull_meV_per_atom": 21, "magnetic_order": "none"}, "notes_on_the_results": {"notes": ["The free electrons' plasma energy is 3.60 eV (3.4 across c and 4.0 along c). The plasmon is given for light polarised along c, where the crystal conducts best. That polarisation's ε₁ first rises through zero at 0.53 eV, but with an ε₂ of 48 that is too damped to count as a plasmon. The lowest zero that is sharp, or has little loss, is the plasmon at 11.98 eV.", "Up to 8 eV, the mean ε₂ of the transitions between bands has local peaks of 68 at 0.8 eV and 8.5 at 5.3 eV. For light polarised along c, the ε₂ of the transitions between bands is already over 1 at 0.3 eV, the lowest energy that is looked at, so no onset is given. A clear window, in which it stays under 1 just above the plasmon, is looked for only where the plasmon lies under 5 eV.", "At 633 nm, by axis, ε is −4.4 + 16i across c and −13 + 14i along c. Depending on the polarisation, it reflects 56% across c and 70% along c, a contrast of 14 points.", "Between 0.5 and 5 eV, a small sphere of it in water absorbs with its most prominent peak at 3.32 eV, where its cross-section for each volume is 44 μm² per μm³ and ε is −1.1 + 7.1i for the polarisation that absorbs most. The sphere's plasmon needs ε₁ near −3.5 and a small ε₂.", "From 7.38 eV to 7.86 eV, ε₁ is negative for one polarisation and positive for another, and that is the widest of several such stretches. But to count as hyperbolic it has to be larger in size than ε₂ in both, and no such range is 0.05 eV wide. Within that stretch it comes nearest at 7.76 eV, where ε is 0.35 + 6.1i across c and −0.30 + 5.2i along c.", "The remaining notes are on the crystal's structure and ground state.", "Another structure of this formula, one from Alexandria in space group Cmmm, lies 7 meV per atom below the crystal."]}, "run_times": {"this_property": ["r²SCAN single point with independent-particle optics (7 atoms, 1,024 k-points, 46 empty bands): 7.7 min on 4 vCPUs (AMD EPYC)."]}}